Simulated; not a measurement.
{"formula": "Ta2B", "space_group": "I4/mcm", "property": "Bader charges", "method": {"name": "r²SCAN, with Bader's analysis of the density", "program": "our DFT code", "known_error": "In our tests on over 100 crystals, our DFT code's and VASP's mean charges of an element differed by 0.01 e in the median, and by about 0.3 e at most, in perchlorates, where our DFT code's match a calculation with all the electrons."}, "notes": ["A Bader charge is not an oxidation state: in a salt it's usually smaller, and in an alloy it also counts how the atoms share the space.", "Our own script averages the atoms' charges, and gives any maximum of the density on a bond between two like atoms of a non-metal or metalloid to those atoms.", "Electrons between the atoms, as in an electride, count as an atom's unless the density has a maximum there.", "The values leave out spin–orbit coupling."], "values": {"mean_charges_e": {"Ta": 0.75, "B": -1.49}, "mean_basin_volumes_Å3": {"Ta": 14.6, "B": 11.5}}, "structure": {"cell": {"a": 5.789, "c": 4.862}, "sites": [["Ta", "8h", 0.1667, 0.6667, 0], ["B", "4a", 0, 0, 0.25]], "relaxed_in": "r²SCAN", "starting_structure": "a measured one from the Crystallography Open Database"}, "ground_state": {"method": "r²SCAN", "program": "our DFT code", "energy_above_hull_meV_per_atom": 33, "magnetic_order": "none"}, "run_times": {"this_property": ["Our DFT code, r²SCAN single point with Bader charges (6 atoms, 1,008 k-points): 14 s on 4 vCPUs (AMD EPYC)."]}}